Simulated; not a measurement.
{"formula": "SrNiPdAs2", "space_group": "I4/mmm", "property": "orbital make-up of the electronic states", "method": {"name": "r²SCAN, with Löwdin's projections of the states", "program": "our DFT code", "known_error": "In our tests on 61 crystals, our DFT code and VASP agreed within 0.05 eV on a centre and 1 point on a share nine times in ten, but another choice of orbitals often changes a share by 10 to 60% of itself, and typically moves a centre by 0.1 eV, or by 0.3 for an early metal's d and 0.7 for a metal's p."}, "notes": ["Our DFT code projects the states on free atoms' orbitals, made orthogonal by Löwdin's method, and our own script averages over energy, so counts and shares are approximate.", "A shell's centre is the mean energy of the middle 80% of its filled states, over all its element's atoms, and its marks are the means around their 10% and 90% points. Its count includes its share of the bonds, so a formally empty shell has one too.", "Energies are from the Fermi level, and states are counted down to −12 eV, or −17 for As 4s and As 4p. A shell may have gaps between its marks, so its centre is a mean and needn't be a level. Weight in a distant band can pull a mark far out, and the centre too.", "Densities of states are of both spins, and are converged to about 5%, except beside narrow peaks and in dips. Those at the Fermi level are averaged over about 0.1 eV, so beside a steep edge they take in its tail.", "The rest of the states lies in shells that aren't named, such as most elements' outer s, or in no orbital, as between the atoms. Most metals' empty p shells aren't projected on, so their neighbours' counts and shares take in part of that weight.", "The empty d shell of Sr is projected on for the shares, and not for the counts.", "The d shell of Sr is wide enough to take in part of the neighbours' states, so its weight at the Fermi level can be too high."], "structure": {"cell": {"a": 4.318, "c": 19.691}, "sites": [["Sr", "4e", 0, 0, 0.126], ["Ni", "4e", 0, 0, 0.3037], ["Pd", "4c", 0, 0.5, 0], ["As", "4d", 0, 0.5, 0.25], ["As", "4e", 0, 0, 0.4247]], "relaxed_in": "r²SCAN", "starting_structure": "a calculated one, made by putting other elements into a structure from the Materials Project or the Crystallography Open Database and relaxing it with the learned potential PET-OMat"}, "values": {"filled_shells": {"Ni 3d": {"electrons_per_atom": 8.9, "centre_eV": -2.12, "lower_mark_eV": -3.8, "upper_mark_eV": -1.0}, "Pd 4d": {"electrons_per_atom": 9.3, "centre_eV": -2.86, "lower_mark_eV": -4.6, "upper_mark_eV": -1.3}, "As 4s": {"electrons_per_atom": 1.7, "centre_eV": -11.33, "lower_mark_eV": -12.7, "upper_mark_eV": -6.2}, "As 4p": {"electrons_per_atom": 3.9, "centre_eV": -3.58, "lower_mark_eV": -5.9, "upper_mark_eV": -0.8}}, "states_at_the_fermi_level_per_eV_per_atom": 0.45, "mean_states_per_eV_per_atom_in_ranges_from_the_fermi_level": {"−1.5 to 0 eV": 0.69, "−0.3 to 0 eV": 0.59, "0 to 0.3 eV": 0.38, "0 to 1.5 eV": 0.29}, "shares_at_the_fermi_level_percent": {"As 4p": 38, "Ni 3d": 28, "Pd 4d": 14, "Sr 4d": 10, "As 4s": 4, "the rest": 5}, "states_at_the_fermi_level_per_eV_per_atom_of_its_element": {"Sr 4d": 0.23, "Ni 3d": 0.64, "Pd 4d": 0.33, "As 4s": 0.044, "As 4p": 0.43}}, "ground_state": {"method": "r²SCAN", "program": "our DFT code", "energy_above_hull_meV_per_atom": 0, "magnetic_order": "none"}, "notes_on_the_results": {"notes": ["Within 1.5 eV of the Fermi level the density of states, per eV and atom and averaged over about 0.1 eV, is highest (1.00) at −1.30 eV. Within 1.5 eV of the Fermi level it is lowest (0.20) at +0.45 eV."]}, "run_times": {"this_property": ["Our DFT code, r²SCAN single point with density of states, 2 runs (10 atoms, 9×9×9 k-mesh, 16×16×16 k-mesh for the density of states): 37 to 39 s each on 16 vCPUs (AMD EPYC).", "Of these, the runs added for the analysis of the shells (methods run: r²SCAN) used 10 vCPU-minutes.", "Of these, the runs added for the analysis of the Fermi level (methods run: r²SCAN) used 9.9 vCPU-minutes.", "A calculation may also rest on runs that weren't added for it."]}}